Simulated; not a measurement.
{"formula": "Hf6MnP2", "space_group": "P-62m", "property": "altermagnetism and spin splitting", "method": {"name": "r²SCAN", "program": "dft", "known_error": "Its classing of a given order agreed with a second analysis for all 137 antiferromagnets in our tests, so it is as sure as the calculated order and structure."}, "notes": ["The values leave out spin–orbit coupling.", "The remaining notes are on the crystal's structure and ground state.", "r²SCAN can give a metal moments that are too large, or that the real one lacks, and can choose the wrong order."], "structure": {"cell": {"a": 7.247, "c": 3.6}, "sites": [["Hf", "3f", 0.4131, 0, 0], ["Hf", "3g", 0.7472, 0, 0.5], ["Mn", "1a", 0, 0, 0], ["P", "2d", "1/3", "2/3", 0.5]], "relaxed_in": "r²SCAN", "starting_structure": "a calculated one from the Alexandria database"}, "values": {"is_altermagnet": false, "largest_spin_moment_within_a_sphere_μB": 2.36}, "ground_state": {"method": "r²SCAN", "program": "dft", "energy_above_hull_meV_per_atom": 91, "magnetic_order": "antiferromagnetic"}, "notes_on_the_results": {"notes": ["In the calculated order, spins are parallel out to 7.20 Å, and opposed in 2/3 of the Mn–Mn pairs at 7.25 Å and in 2/3 at 8.09 Å. The real crystal's pattern can be another.", "It isn't an altermagnet, since a translation takes one spin's atoms to the other's, which makes the two spins' bands the same at every k-point. None of the orders that were searched is one."]}}